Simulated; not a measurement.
{"formula": "LiAgPd2F8", "space_group": "Cmmm", "property": "electric field gradients and quadrupole couplings", "method": {"name": "r²SCAN", "program": "dft", "known_error": "In our tests on 74 crystals, none a known magnet or with a U, 83 quadrupole couplings lay typically 10% from the measured ones, but small ones can be far off, and in four salts with nearly degenerate d orbitals Fe's Mössbauer splittings were mostly 1.6 to 3 times too large."}, "notes": ["The gradients are for atoms at rest. Vzz is the tensor's principal value of largest size. A coupling is the size of eQVzz/h, for the isotope's tabulated quadrupole moment Q (Stone, IAEA, INDC(NDS)-0833, 2021). A site's number counts its element's sites in the structure's order.", "The gradients are those of the magnetic state, whose order, uneven filling of the orbitals or slight distortion can give a site a gradient or an asymmetry that the structure's symmetry forbids. Where it makes a site's atoms differ, the largest is given. An NQR line leaves out the hyperfine field of that order, which would split it.", "The remaining notes are on the crystal's structure and ground state.", "r²SCAN can choose the wrong magnetic order, or give one to a crystal that really has none."], "caution": "Some of these results are doubtful; see the notes after them.", "structure": {"cell": {"a": 6.685, "b": 7.022, "c": 6.72}, "sites": [["Li", "2a", 0, 0, 0], ["Ag", "2d", 0, 0, 0.5], ["Pd", "4l", 0, 0.5, 0.241], ["F", "4i", 0, 0.3114, 0], ["F", "4j", 0, 0.3264, 0.5], ["F", "8o", 0.2094, 0, 0.2306]], "relaxed_in": "r²SCAN", "starting_structure": "a calculated one from the Alexandria database"}, "values": {"sites": {"Li": {"Vzz_1e21_V_per_m2": -0.048, "asymmetry": 0.08, "Vzz_axis": "along a", "isotope": "7Li", "quadrupole_coupling_size_MHz": 0.047, "highest_NQR_line_MHz": 0.023}, "Ag": {"Vzz_1e21_V_per_m2": 1.19, "asymmetry": 0.64}, "Pd": {"Vzz_1e21_V_per_m2": null}, "F1": {"Vzz_1e21_V_per_m2": -13.4, "asymmetry": 0.62}, "F2": {"Vzz_1e21_V_per_m2": -12.6, "asymmetry": 0.89}, "F3": {"Vzz_1e21_V_per_m2": 19.1, "asymmetry": 0.24}}}, "ground_state": {"method": "r²SCAN", "program": "dft", "energy_above_hull_meV_per_atom": 46, "magnetic_order": "antiferromagnetic"}, "notes_on_the_results": {"notes": ["In 10²¹ V/m², Vzz comes out as −8.93 (asymmetry 0.88) at Pd. That isn't given as a value, since it's what is left of large parts that cancel, on which our codes have disagreed.", "Where the asymmetry is near 1, Vzz's sign and axis say little.", "The remaining notes are on the crystal's structure and ground state.", "Without a U, the gap in r²SCAN of a compound with moments on an open d shell can be several times too narrow."]}, "run_times": {"this_property": ["r²SCAN single point with electric field gradients (12 atoms, 256 k-points, spin-polarised): 2.0 min on 4 vCPUs (Intel Xeon)."]}}